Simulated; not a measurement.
{"formula": "TlFeSe2", "space_group": "C2/m", "property": "refractive index and optical absorption", "method": {"name": "r²SCAN+rVV10 by independent particles, moved to HSE06's gap, without excitons, local fields, phonons or spin–orbit coupling", "program": "dft", "known_error": "We have no test on magnets, and in our tests on 54 other crystals with direct gaps over 1.2 eV, it missed the refractive index measured below the gap by 3% on average."}, "notes": ["In a magnet one shift for all transitions is crude, and those within an ion's own shell, which colour many such crystals, are missing. If p, d or f levels of Tl form a band edge, spin–orbit coupling mixes them, which can brighten a weak or forbidden transition, though not one that parity forbids, and can shrink the spread between polarisations.", "HSE06 can open a false gap in a magnetic chalcogenide, pnictide or intermetallic compound of V, Cr, Fe, Co or Ni that is really a metal, or make a real gap far too wide: in one of our tests three times the measured one.", "The onsets share the error of HSE06's gap. In our tests on 44 magnetic insulators of 3d metals, HSE06 missed the measured gap, mostly an edge of absorption, by 0.7 eV on average, and was usually too wide.", "The remaining notes are on the crystal's structure and ground state.", "r²SCAN's large moments can open a gap in a chalcogenide or pnictide of Fe, Co or Ni that is really a metal, as FeSe is, though a real gap may also be over twice as wide.", "r²SCAN+rVV10 can choose the wrong magnetic order, or give one to a crystal that really has none."], "caution": "Some of these results are doubtful; see the notes after them.", "structure": {"cell": {"a": 12.041, "b": 5.539, "c": 7.12, "beta": 119.16}, "sites": [["Tl", "4i", 0.1744, 0, 0.632], ["Fe", "4g", 0, 0.2486, 0], ["Se", "4i", 0.1771, 0, 0.0895], ["Se", "4i", 0.4592, 0, 0.7075]], "relaxed_in": "r²SCAN+rVV10", "starting_structure": "a measured one from the Crystallography Open Database"}, "values": {"refractive_index_at_long_wavelengths": 3.0, "electronic_permittivity": 9.03, "refractive_index_at_589_nm": 3.99, "refractive_index_at_589_nm_by_polarisation": {"at 30° from a": 3.75, "along b": 4.09, "at 59° from c": 4.11}, "birefringence_at_long_wavelengths": 0.171, "birefringence_at_589_nm": 0.356, "abbe_number": null, "onset_of_direct_absorption_at_1_per_μm_eV": 1.97, "onset_above_band_gap_eV": 0.3, "onset_of_direct_absorption_at_10_per_μm_eV": 2.23, "direct_absorption_at_589_nm_per_μm": 4.4, "efficiency_of_an_ideal_solar_cell_0.5_μm_thick_by_direct_absorption_percent": 19.3}, "ground_state": {"method": "r²SCAN+rVV10", "program": "dft", "energy_above_hull_meV_per_atom": 0, "magnetic_order": "antiferromagnetic"}, "notes_on_the_results": {"notes": ["Every transition is moved up by 0.78 eV, which makes the least direct gap 1.92 eV, as in HSE06. The band gap in HSE06 is 1.67 eV, and without phonons nothing is absorbed between the two.", "The transition across r²SCAN+rVV10's least direct gap is weak: its Kane energy 2|p|²/m is 0.08 eV, as a mean over polarisations. The first transition at that point whose mean Kane energy is 1 eV or more lies 2.04 eV higher.", "Some polarisation reaches 1 per μm at 1.93 eV, and at 2.08 eV all of them do, a spread of 0.15 eV. The first polarisation lies nearly perpendicular to the ab plane and the last along b, 90° apart.", "Up to 9 eV, the mean ε₂, smoothed, has peaks of 12 at 2.7 eV and 11 at 4.4 eV.", "Light of 589 nm lies above the direct gap, so the index there is the real part of a complex one, which we haven't tested and which can change fast with the wavelength. The mean index rises by 0.3922 from 656 to 486 nm, for an Abbe number of 7.6, which doesn't count, since the crystal absorbs at or near those wavelengths.", "Sunlight (AM1.5G) offers 23.4 mA/cm² above the band gap of 1.67 eV, of which a film 500 nm thick on a mirror, with no reflection at its front, absorbs 15.4 by direct transitions. With only the radiative loss of a perfect absorber with that gap, a film's efficiency would be 19.3%."]}, "run_times": {"this_property": ["HSE06 single point with band energies (16 atoms, 25 k-points, bands at 8 k-points, spin-polarised): 88 s on 16 vCPUs (AMD EPYC).", "r²SCAN+rVV10 single point with independent-particle optics, 2 runs (16 atoms, 98 k-points, spin-polarised): 53 s (1 k-point for the optics, 45 empty bands) and 22 min (95 empty bands) on 16 vCPUs (AMD EPYC).", "Together these used 6.6 vCPU-hours."]}}